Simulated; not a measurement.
{"formula": "Pd3Ag", "space_group": "Imm2", "property": "electric field gradients and quadrupole couplings", "method": {"name": "r²SCAN", "program": "our DFT code", "known_error": "In our tests on 74 crystals, none a known magnet or with a U, 83 quadrupole couplings lay typically 10% from the measured ones, but small ones can be far off, and in four salts with nearly degenerate d orbitals Fe's Mössbauer splittings were mostly 1.6 to 3 times too large."}, "notes": ["The gradients are for atoms at rest. Vzz is the tensor's principal value of largest size. A coupling is the size of eQVzz/h, for the isotope's tabulated quadrupole moment Q (Stone, IAEA, INDC(NDS)-0833, 2021). A site's number counts its element's sites in the structure's order.", "The gradients are those of the magnetic state, whose order, uneven filling of the orbitals or slight distortion can give a site a gradient or an asymmetry that the structure's symmetry forbids. Where it makes a site's atoms differ, the largest is given. An NQR line leaves out the hyperfine field of that order, which would split it."], "caution": "Some of these results are doubtful; see the notes after them.", "structure": {"cell": {"a": 2.769, "b": 9.205, "c": 4.866}, "sites": [["Pd", "2a", 0, 0, 0], ["Pd", "4d", 0, 0.2526, 0.3223], ["Ag", "2b", 0, 0.5, 0.9967]], "relaxed_in": "r²SCAN", "starting_structure": "a calculated one from the Alexandria database"}, "values": {"sites": {"Pd1": {"Vzz_1e21_V_per_m2": -2.53, "asymmetry": 0.07, "Vzz_axis": "along c", "isotope": "105Pd", "quadrupole_coupling_size_MHz": 40.4, "highest_NQR_line_MHz": 12.1}, "Pd2": {"Vzz_1e21_V_per_m2": -2.67, "asymmetry": 0.17, "Vzz_axis": "towards a neighbouring Ag", "isotope": "105Pd", "quadrupole_coupling_size_MHz": 42.6, "highest_NQR_line_MHz": 12.7}, "Ag": {"Vzz_1e21_V_per_m2": 1.93, "asymmetry": 0.24}}}, "ground_state": {"method": "r²SCAN", "program": "our DFT code", "energy_above_hull_meV_per_atom": 26, "magnetic_order": "ferromagnetic", "kind_of_order_is_decided_in_this_method": false}, "notes_on_the_results": {"notes": ["By Löwdin's projections, Pd1's d orbitals hold 9.38 electrons, and dxy + dx²−y² − (dxz + dyz)/2 − dz² is −0.11, with z along the axis of Vzz; Pd2's d orbitals hold 9.35 electrons, and dxy + dx²−y² − (dxz + dyz)/2 − dz² is −0.11, with z along the axis of Vzz. These counts move charge from anions to cations, so they compare only between sites with like neighbours, and to about 0.03 electron. A positive imbalance makes Vzz more positive, but uneven p orbitals, which aren't counted, often outweigh it.", "The gradient at Pd1 and Pd2 is what is left of large parts that cancel. In our repeats of gradients over 0.3 × 10²¹ V/m² that passed our other checks, our DFT code's and VASP's sizes differed by over a quarter at 3 of 36 sites of Pd and 12 of 55 of Pt.", "At Ag, a coarser mesh of k-points may change the gradient by up to a quarter, or by 0.04 × 10²¹ V/m² where it is small.", "The remaining notes are on the crystal's structure and ground state.", "Another structure of this formula, one built by analogy with a form of Pd₃Au, in space group Pm-3m, lies 16 meV per atom below the crystal.", "The magnetic order is undecided, since the lowest states are too close to rank with confidence. DFT often gives a metal weak moments that the real one lacks, so this one's may not be real."]}, "run_times": {"this_property": ["Our DFT code, r²SCAN single point with electric field gradients, 2 runs (4 atoms, spin-polarised): 1.7 min (6,480 k-points) and 3.5 min (16,464 k-points) on 16 vCPUs (Intel Xeon).", "Our DFT code, r²SCAN single point (4 atoms, 3,645 k-points, spin-polarised): 44 s on 16 vCPUs (AMD EPYC).", "Together these used 94 vCPU-minutes."]}}